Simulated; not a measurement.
{"formula": "Fe(SeO3)2", "space_group": "P2_1/c", "property": "band gap and magnetic moments under pressure", "method": {"name": "r²SCAN+U (U = 2.5 eV on Fe), from cells of slightly less and more volume with the shape and atoms relaxed, at 0 K", "program": "dft", "known_error": "In our tests of r²SCAN on nine mostly stiff crystals without moments, the gap's dE/d ln V was on average 1.0 eV from the measured one and its dE/dP 7 meV per GPa, though a soft crystal's error per GPa can be many times that, and those tests say nothing of a magnet's slopes."}, "notes": ["The remaining notes are on the crystal's structure and ground state.", "In our tests on oxides, the gap in r²SCAN with a U missed measured ones by 0.5 eV on average, and was about as often too wide as too narrow.", "r²SCAN+U can choose the wrong magnetic order, or give one to a crystal that really has none."], "caution": "Some of these results are doubtful; see the notes after them.", "values": {"gap_slope_with_pressure_meV_per_GPa": 1.0, "gap_slope_with_log_volume_eV": -0.02, "least_direct_gap_slope_with_log_volume_eV": 0.2, "log_moment_slope_with_log_volume": 0.09, "hydrostatic_bulk_modulus_GPa": 24.2}, "structure": {"cell": {"a": 5.129, "b": 6.736, "c": 9.28, "beta": 123.83}, "sites": [["Fe", "2a", 0, 0, 0], ["Se", "4e", 0.3167, 0.1722, 0.8079], ["O", "4e", 0.2083, 0.0903, 0.249], ["O", "4e", 0.2821, 0.7156, 0.5789], ["O", "4e", 0.2879, 0.1639, 0.9853]], "relaxed_in": "r²SCAN+U (U = 2.5 eV on Fe)", "starting_structure": "a guess, made by putting other elements into another crystal's structure, and relaxing or resizing it with learned potentials"}, "ground_state": {"method": "r²SCAN+U", "program": "dft", "energy_above_hull_meV_per_atom": 85, "band_gap_eV": 0.22, "magnetic_order": "ferromagnetic"}, "notes_on_the_results": {"notes": ["With 1% less and more volume (steps of 0.01 in ln V), and the shape and atoms relaxed, in the same magnetic order, the pressure changes by +0.24 and −0.24 GPa, which is a bulk modulus of 24.2 GPa. Each 1% of volume changes a by 0.06%, b by 0.70% and c by 0.20%, and the angles too.", "The r²SCAN+U gap changes by 0 meV when squeezed and by 0 meV when stretched, so dE/d ln V is −0.02 eV and dE/dP is 1.0 meV per GPa.", "The least direct gap changes by −2 meV when squeezed and by +2 meV when stretched, so its dE/d ln V is 0.20 eV and its dE/dP is −8.2 meV per GPa.", "The integral of the spin density's size, which is 0.49 μB per atom, changes by −0.09% when squeezed and by +0.10% when stretched, so d ln m/d ln V is 0.09. The net moment doesn't change.", "A slope of under 1 eV in the volume is within the method's error, so even its sign is unsure.", "The remaining notes are on the crystal's structure and ground state.", "The gap depends on the magnetic order: on the k-points of the final runs in r²SCAN+U, an order with opposed spins at +3.5 meV per Fe has a gap about 0.4 eV wider than the given order's."]}, "run_times": {"this_property": ["r²SCAN+U relaxation in a fixed cell, 9 runs (18 atoms, 144 k-points, spin-polarised): from 22 s (1 step) to 71 s (7 steps) on 16 vCPUs (AMD EPYC), summing to 6.5 min.", "r²SCAN+U single point with band energies, 3 runs (18 atoms, 144 k-points, bands at 165 k-points, spin-polarised): 30 to 31 s each on 16 vCPUs (AMD EPYC), summing to 92 s.", "Together these used 2.1 vCPU-hours."]}}